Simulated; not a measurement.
{"formula": "Cs3Ta2Ni3S8", "space_group": "C2", "property": "relaxed structure and formation energy", "method": {"name": "r²SCAN+rVV10", "program": "dft"}, "notes": ["A learned potential took the relaxation's first steps, and DFT finished it. No distortion of lower symmetry was looked for, except any that an order of spins or orbitals brings, so the crystal may be unstable against one.", "The values with spin–orbit coupling rest on a further run, with no atom moved and the spins started along c. All the others leave it out.", "The hull is built from a list of measured and predicted phases of these elements, in the same method. Most of those were relaxed by a learned potential and then loosely by DFT, which in a few left the potential's cell as it was.", "In our tests the cohesive energies of 22 transition metals missed by 0.4 eV per atom on average, and a compound carries its elements' errors in proportion.", "A label such as Cs1 counts that element's sites, in the structure's order.", "Our list of phases has no other structure of this formula, so none was compared.", "r²SCAN's large moments can open a gap in a chalcogenide or pnictide of Fe, Co or Ni that is really a metal, as FeSe is, though a real gap may also be over twice as wide.", "r²SCAN+rVV10 can choose the wrong magnetic order, or give one to a crystal that really has none."], "caution": "Some of these results are doubtful; see the notes after them.", "structure": {"cell": {"a": 19.89, "b": 5.531, "c": 7.766, "beta": 99.01}, "sites": [["Cs", "2a", 0, 0, 0], ["Cs", "4c", 0.169, 0.5162, 0.1966], ["Ni", "2b", 0, 0.2795, 0.5], ["Ni", "4c", 0.1243, 0.7676, 0.6695], ["Ta", "4c", 0.1294, 0.2686, 0.6844], ["S", "4c", 0.04, 0.5111, 0.7359], ["S", "4c", 0.0867, 0.0307, 0.4485], ["S", "4c", 0.1635, 0.0049, 0.907], ["S", "4c", 0.2141, 0.527, 0.6423]], "relaxed_in": "r²SCAN+rVV10", "before_relaxation": {"source": "a guess, made by putting other elements into another crystal's structure, and relaxing or resizing it with learned potentials", "space_group": "C2", "cell": {"a": 22.069, "b": 5.531, "c": 7.992, "beta": 100.81}, "sites": [["Cs", "2a", 0, 0, 0], ["Cs", "4c", 0.1941, 0.5231, 0.1923], ["Ni", "2b", 0, 0.2485, 0.5], ["Ni", "4c", 0.1122, 0.7707, 0.6826], ["Ta", "4c", 0.1196, 0.2708, 0.6834], ["S", "4c", 0.0375, 0.5026, 0.7245], ["S", "4c", 0.0812, 0.0235, 0.4564], ["S", "4c", 0.1514, 0.0152, 0.909], ["S", "4c", 0.1952, 0.5369, 0.6476]]}}, "values": {"formation_energy_eV_per_atom": -1.119, "energy_above_hull_meV_per_atom": 36, "cohesive_energy_eV_per_atom": 4.77, "band_gap_eV": 0.22, "gap_is_direct": false, "least_direct_gap_eV": 0.25, "density_g_per_cm3": 4.7, "volume_Å3_per_atom": 26.37, "magnetic_order": "ferromagnetic", "kind_of_order_is_decided_in_this_method": false, "net_moment_μB_per_formula_unit": 3.0, "formation_energy_with_spin_orbit_eV_per_atom": -1.118, "band_gap_with_spin_orbit_eV": 0.21, "dimensions_of_bonding": 3, "is_polar": true, "nearest_neighbours_Å": {"Ni–S": 2.26, "Ta–S": 2.27, "Cs–S": 3.44}, "neighbours": {"Cs1": "8 S at 3.44 to 3.65 Å [CsS₈ cube]", "Cs2": "10 S at 3.44 to 4.27 Å, 3 Ni (1 at 4.15, 1 at 4.28 and 1 at 4.31 Å) and 3 Ta (1 at 4.16, 1 at 4.21 and 1 at 4.22 Å) [1 more S at 4.53 Å]", "Ni1 and Ni2": "4 S at 2.26 to 2.31 Å and 2 Ta at 2.74 to 2.77 Å [NiS₄ tetrahedron, angles 104 to 118°]", "Ta": "4 S (1 at 2.27, 1 at 2.28 and 2 at 2.31 Å) and 3 Ni (1 at 2.74, 1 at 2.76 and 1 at 2.77 Å) [TaS₄ tetrahedron, angles 105 to 116°]", "S1": "2 Ni at 2.27 and 2.31 Å, 1 Ta at 2.31 Å and 4 Cs at 3.56 to 4.27 Å", "S2": "2 Ni at 2.28 and 2.29 Å, 1 Ta at 2.31 Å and 3 Cs (1 at 3.64, 1 at 3.84 and 1 at 3.95 Å)", "S3": "1 Ta at 2.28 Å, 1 Ni at 2.30 Å (Ta–S–Ni 75°) and 4 Cs at 3.44 to 3.60 Å", "S4": "1 Ni at 2.26 Å, 1 Ta at 2.27 Å (Ni–S–Ta 75°) and 3 Cs (1 at 3.44, 1 at 3.66 and 1 at 3.75 Å)"}, "shortest_distances_of_other_pairs_Å": {"Ni–Ni": 3.76}, "lowest_mixture_of_other_formulas": [{"formula": "Cs3TaS4", "space_group": "Pnma", "share_of_atoms": 0.438, "formation_energy_eV_per_atom": -1.55, "structure_is_from": "the Materials Project"}, {"formula": "Ni3S2", "space_group": "R32", "share_of_atoms": 0.234, "formation_energy_eV_per_atom": -0.445, "structure_is_from": "the Materials Project"}, {"formula": "CsTa3S6", "space_group": "P-62m", "share_of_atoms": 0.234, "formation_energy_eV_per_atom": -1.39, "structure_is_from": "our own calculations"}, {"formula": "NiS", "space_group": "P6_3/mmc", "share_of_atoms": 0.094, "formation_energy_eV_per_atom": -0.506}], "energy_above_that_mixture_meV_per_atom": 36}, "notes_on_the_results": {"notes": ["The crystal's relaxation moved far from the starting structure.", "Through its 4 S, Ni1 shares edges with 2 Ta, and corners with 4 Ni (Ni–S–Ni 110 to 115°). Through its 4 S, Ni2 shares edges with 2 Ta, and corners with 2 Ni (Ni–S–Ni 110 to 115°). Through its 4 S, Ta shares edges with 3 Ni. That count leaves out Cs.", "The formation energy is relative to bcc Cs, ferromagnetic fcc Ni, bcc Ta and orthorhombic S₈.", "The magnetic order is undecided, since an order that lay near or below parallel spins in rougher runs has no final run on this structure.", "A distortion to a lower symmetry strains the crystal by up to 0.5% and shifts atoms by up to 0.03 Å, which is averaged out in the structure that is given. Before that averaging, Ni1 has 4 S (1 at 2.26 and 3 at 2.29 Å).", "The band gap is indirect, from a point near k = (0.11, 0.1, 0.03) to the zone-boundary point k = (1, 0, 0). Both edges of the gap belong to the minority spin. The least direct gap within one spin lies at a point near k = (0.36, 0.1, −0.03). Here k is in the reciprocal axes of the conventional cell.", "Spin–orbit coupling changes the gap by at most a third, and on average narrows the direct gaps by under a third of the least one, so the bands are taken not to be inverted by it."], "on_the_method": {"known_error": "On compounds with a large volume per atom in our tests, it missed measured formation enthalpies by 0.06 eV per atom and volumes by 1.7% on average. Its competing phases and elements may have used any of our builds. Put on one zero, their energies agreed within 0.13 meV per atom in nine of ten, but about one magnetic run in fifty ended in another state."}}, "run_times": {"relaxation_and_ground_state": ["The learned potential PET-OMat, first guess at the structure, which DFT may not use (16 atoms): 10 s on 4 vCPUs (Intel Xeon).", "r²SCAN+rVV10 single point, 36 runs (spin-polarised): from 14 s (16 atoms, 80 k-points, light settings) to 8.7 min (64 atoms, 64 k-points) on 16 vCPUs, summing to 54 min.", "r²SCAN+rVV10 single point (16 atoms, 36 k-points, light settings): 18 s on 4 vCPUs (Intel Xeon).", "r²SCAN+rVV10 relaxation, 5 runs (spin-polarised): from 38 s (16 atoms, 48 k-points, 2 steps) to 21 min (64 atoms, 64 k-points, 5 steps) on 16 vCPUs (Intel Xeon), summing to 32 min.", "r²SCAN+rVV10 single point (64 atoms, 32 k-points, spin-polarised, light settings): 7.5 min on 16 vCPUs (AMD EPYC).", "r²SCAN+rVV10 single point with band energies, 3 runs (16 atoms, spin-polarised): from 32 s (40 k-points, bands at 20 k-points) to 85 s (112 k-points, bands at 200 k-points) on 16 vCPUs, summing to 3.2 min.", "r²SCAN+rVV10+SOC single point with band energies, 2 runs (16 atoms, 40 k-points): 69 s (with a search for the band edges over many further k-points) and 1.7 min (bands at 20 k-points) on 16 vCPUs (Intel Xeon).", "Together these used 27 vCPU-hours."]}}